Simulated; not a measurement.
{"formula": "Ag4HgGe2S7", "space_group": "Cc", "property": "point defect", "of": {"defect": "Al on Ge's site", "site": ["Ge", "4a", 0.3487, 0.3291, 0.7844]}, "method": {"name": "r²SCAN supercell at one k-point, searched from several starting structures in PBEsol, corrected for its size, and set against HSE06's band edges", "program": "VASP 6.6.1, with our DFT code for the band edges and the permittivity, and pydefect 0.10.1 for the correction", "known_error": "Twenty-four acceptors' levels were 0.26 eV from measured ones on average, and mostly too deep; formation energies were 0.5 eV off for Schottky and Frenkel pairs, nearly all in halides, and a like calculation of neutral oxygen vacancies was 0.8 eV off."}, "notes": ["The remaining notes are on the crystal's structure and ground state.", "r²SCAN puts Cu's and Ag's filled d levels too high, so such a compound's gap is typically 0.6 to 1.1 eV too narrow, and can close."], "structure": {"cell": {"a": 17.621, "b": 6.818, "c": 10.585, "beta": 92.79}, "sites": [["Ag", "4a", 0, 0.1067, 0], ["Ag", "4a", 0.0644, 0.2815, 0.3645], ["Ag", "4a", 0.2144, 0.3136, 0.0716], ["Ag", "4a", 0.2775, 0.1711, 0.4555], ["Hg", "4a", 0.4293, 0.1648, 0.186], ["Ge", "4a", 0.1385, 0.179, 0.7119], ["Ge", "4a", 0.3487, 0.3291, 0.7844], ["S", "4a", 0.0495, 0.3299, 0.8215], ["S", "4a", 0.1074, 0.1254, 0.1683], ["S", "4a", 0.1638, 0.3384, 0.5404], ["S", "4a", 0.2439, 0.1703, 0.8556], ["S", "4a", 0.3147, 0.3594, 0.2522], ["S", "4a", 0.3902, 0.1855, 0.6122], ["S", "4a", 0.4342, 0.2882, 0.9418]], "relaxed_in": "r²SCAN", "starting_structure": "a calculated one from the Materials Project"}, "values": {"host_band_gap_eV": 1.62, "stable_charges": [1, 0, -1], "transition_levels": [{"charges": "+1/0", "above_valence_band_eV": 0.01, "below_conduction_band_eV": 1.61}, {"charges": "0/-1", "above_valence_band_eV": 0.09, "below_conduction_band_eV": 1.53, "kind": "shallow acceptor"}], "formation_energy_with_fermi_level_at_valence_band_top_eV": {"+1": 1.01, "0": 1.02, "-1": 1.11}, "formation_energy_with_fermi_level_in_mid_gap_eV": 0.3, "growth_for_these_energies": {"favours_the_defect": "most", "chemical_potentials_from_elements_at_0_K_eV": {"Al": -3.39, "Ge": -1.28}, "in_equilibrium_with": ["elemental S", "solid Ag₂HgGeS₄ from the Materials Project", "solid AgAlS₂ from the Materials Project", "solid Ag₈GeS₆ from the Materials Project"]}}, "ground_state": {"method": "r²SCAN", "program": "our DFT code", "energy_above_hull_meV_per_atom": 3, "magnetic_order": "none"}, "notes_on_the_results": {"notes": ["Charges from +1 to −1 were calculated, in a supercell of 84 atoms whose images lie 10.6 Å apart. There, at one mean-value k-point, away from Γ, VASP relaxed eight defect structures with PBEsol, and then, with r²SCAN, the best at each charge that the defect held. A relaxation stops, often at its first step in the second functional, once it is predicted to gain under 4 meV more in the first or 8 meV in the second, and that gain is counted. One that runs out of steps may have up to 50 meV left. The size correction (after Kumagai and Oba) uses a static permittivity of 11.6 to 14.5 by axis. Of two sites it is on the one that is lowest at a charge of −1, by 0.25 eV in PBEsol. Its other charges were started only there, and on another site its levels may differ.", "Aligned by the mean electrostatic potential, HSE06's valence-band top lies 0.49 eV below r²SCAN's, and its conduction-band bottom 0.21 eV above r²SCAN's, whose gap is 0.92 eV with the supercell's settings. These values leave out spin–orbit coupling, which hardly changes the ground state's gap. Unless it is said below, a deep level stays put while those edges move, so its depth changes by that edge's shift.", "The level (0/−1) is shallow: no deeper state of its hole was found by a search that began in PBEsol, and a hydrogen-like model with a calculated band mass of 1.2 free-electron masses binds it by roughly 0.092 eV.", "At a charge of −1, it has 4 S at 2.24 to 2.31 Å, where Ge had 4 S at 2.21 to 2.30 Å. At a charge of +1, it has 4 S at 2.19 to 2.33 Å, where Ge had 4 S at 2.21 to 2.30 Å, and lies 0.6 Å off the site, and one Ag atom has moved 0.8 Å away from the defect's site.", "These energies put the crystal 3 meV per atom above its competing phases of other formulas, which is within the functional's error, so it is taken as level with them, which narrows the chemical potentials' range or fixes them.", "With the Fermi level less than 0.51 eV below the conduction-band bottom its energy is below zero, so it would form until it had pushed the Fermi level back.", "The level (+1/0) lies so near the valence-band top that the charge +1 may not be stable. This Al has no valence electron left to give once the defect's charge is −1, so at +1 the further holes are on the host's atoms, some of which may have formed a new bond. Only the nearest neighbours are listed, so longer bonds may be left out."]}, "run_times": {"this_property": ["Our DFT code, HSE06 single point with band energies (28 atoms, 30 k-points, bands at 3 k-points): 9.1 min on 32 vCPUs (AMD EPYC).", "Our DFT code, r²SCAN single point with band energies (28 atoms, 30 k-points, bands at 4 k-points): 18 s on 16 vCPUs (AMD EPYC).", "Our DFT code, r²SCAN DFPT Γ-point phonons, permittivity and Born charges with their ground state (28 atoms, 45 k-points, 144-point k-mesh for the density and further k-points of its own for the field's response): 14 min on 16 vCPUs (AMD EPYC).", "Our DFT code, r²SCAN DFPT Γ-point phonons with their ground state (28 atoms, 162 k-points): 23 min on 16 vCPUs (AMD EPYC).", "pydefect, finite-size charge corrections, 7 runs: 2 to 3 s each on 4 vCPUs (AMD EPYC), summing to 16 s.", "Its runs, timed or not, include those on the perfect crystal, and any on an element, but not those behind its hull of competing phases."]}}